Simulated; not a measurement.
{"formula": "PdZr2S4", "space_group": "Cm", "property": "refractive index and optical absorption", "method": {"name": "r²SCAN by independent particles, moved to HSE06's gap, without excitons, local fields, phonons or spin–orbit coupling", "program": "dft", "known_error": "In our tests on 54 crystals with direct gaps over 1.2 eV, it missed the refractive index measured below the gap by 3% on average, while Abbe numbers were about a quarter too high, and absorption near the edge was often only half the measured."}, "notes": ["The onsets share the error of HSE06's gap. In our tests on nine compounds of Pd, Pt or Ir without moments, none an oxide, fluoride or chloride, HSE06 missed the measured gap by 0.3 eV on average, either way.", "Coordinates of k are in the reciprocal axes of the conventional cell."], "values": {"refractive_index_at_long_wavelengths": 3.33, "electronic_permittivity": 11.1, "refractive_index_at_589_nm": 3.82, "refractive_index_at_589_nm_by_polarisation": {"at 14° from c": 3.72, "along b": 3.77, "at 41° from a": 4.02}, "birefringence_at_long_wavelengths": 0.143, "birefringence_at_589_nm": 0.303, "abbe_number": null, "onset_of_direct_absorption_at_1_per_μm_eV": 1.32, "onset_above_band_gap_eV": 0.19, "onset_of_direct_absorption_at_10_per_μm_eV": 1.71, "direct_absorption_at_589_nm_per_μm": 36, "efficiency_of_an_ideal_solar_cell_0.5_μm_thick_by_direct_absorption_percent": 27.9}, "structure": {"cell": {"a": 13.867, "b": 3.749, "c": 6.446, "beta": 117.38}, "sites": [["Pd", "2a", 0, 0, 0], ["Zr", "2a", 0.1886, 0, 0.5173], ["Zr", "2a", 0.6691, 0, 0.0126], ["S", "2a", 0.0626, 0, 0.7158], ["S", "2a", 0.2952, 0, 0.2902], ["S", "2a", 0.5651, 0, 0.2605], ["S", "2a", 0.7988, 0, 0.8093]], "relaxed_in": "r²SCAN", "starting_structure": "a guess, made by putting other elements into another crystal's structure, and relaxing or resizing it with learned potentials"}, "ground_state": {"method": "r²SCAN", "program": "dft", "energy_above_hull_meV_per_atom": 15, "magnetic_order": "none"}, "notes_on_the_results": {"notes": ["Every transition is moved up by 0.49 eV, which makes the least direct gap 1.16 eV, as in HSE06. The band gap in HSE06 is 1.13 eV, and without phonons nothing is absorbed between the two.", "The transition across r²SCAN's least direct gap, at a point near k = (0, 0.03, 0), is weak: its Kane energy 2|p|²/m is 0.02 eV, as a mean over polarisations. The first transition at that point whose mean Kane energy is 1 eV or more lies 3.03 eV higher.", "Some polarisation reaches 1 per μm at 1.27 eV, and at 1.48 eV all of them do, a spread of 0.21 eV. The first polarisation lies along b and the last at 15° from c, 90° apart.", "Up to 8 eV, the mean ε₂, smoothed by 0.1 eV, has peaks of 12 at 2.1 eV and 10 at 4.3 eV.", "Light of 589 nm lies above the direct gap, so the index there is the real part of a complex one, which we haven't tested and which can change fast with the wavelength. The mean index doesn't rise from 656 nm to 486, where it is 4.15 and 3.11, so it has no Abbe number.", "Sunlight (AM1.5G) offers 43.2 mA/cm² above the band gap of 1.13 eV, of which a film 500 nm thick on a mirror, with no reflection at its front, absorbs 36.3. With only the radiative loss of a perfect absorber with that gap, a film's efficiency would be 27.9%.", "The remaining notes are on the crystal's structure and ground state.", "At its size, the gap in r²SCAN is typically 20 to 40% too narrow, by our tests, and can be under half the real one."]}, "run_times": {"this_property": ["HSE06 single point with band energies (7 atoms, 135 k-points, bands at 6 k-points): 27 s on 16 vCPUs (AMD EPYC).", "HSE06 single point (7 atoms, 135 k-points): 16 s on 16 vCPUs (AMD EPYC).", "r²SCAN single point with independent-particle optics (7 atoms, 240 k-points, 77 bands, k·p interpolation between the k-points): 51 s on 4 vCPUs (AMD EPYC).", "r²SCAN single point with independent-particle optics (7 atoms, 240 k-points, 1 k-point for the optics, 26 empty bands): 26 s on 4 vCPUs (AMD EPYC).", "Together these used 17 vCPU-minutes."]}}